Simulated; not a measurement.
{"formula": "YAu3Si2", "space_group": "C2/m", "property": "Bader charges", "method": {"name": "r²SCAN, with Bader's analysis of the density", "program": "our DFT code", "known_error": "In our tests on over 100 crystals, our DFT code's and VASP's mean charges of an element differed by 0.01 e in the median, and by about 0.3 e at most, in perchlorates, where our DFT code's match a calculation with all the electrons."}, "notes": ["Sites are numbered by element in the order of the structure's list, and are given only where an element's atoms differ by 0.05 e or more.", "A Bader charge is not an oxidation state: in a salt it's usually smaller, and in an alloy it also counts how the atoms share the space.", "Our own script averages the atoms' charges, and gives any maximum of the density on a bond between two like atoms of a non-metal or metalloid to those atoms.", "Electrons between the atoms, as in an electride, count as an atom's unless the density has a maximum there.", "The values leave out spin–orbit coupling."], "structure": {"cell": {"a": 15.784, "b": 4.306, "c": 7.372, "beta": 115.23}, "sites": [["Y", "4i", 0.1479, 0, 0.0725], ["Au", "4i", 0.0453, 0, 0.3577], ["Au", "4i", 0.3185, 0, 0.6018], ["Au", "4i", 0.3681, 0, 0.2412], ["Si", "4i", 0.1891, 0, 0.6927], ["Si", "4i", 0.4914, 0, 0.8355]], "relaxed_in": "r²SCAN", "starting_structure": "a calculated one from the Alexandria database"}, "values": {"mean_charges_e": {"Y": 1.83, "Au": -0.89, "Si": 0.42}, "charges_of_unlike_sites_e": {"Au1": -0.75, "Au2": -0.84, "Au3": -1.08, "Si1": 0.57, "Si2": 0.27}, "mean_basin_volumes_Å3": {"Y": 15.2, "Au": 22.9, "Si": 14.7}}, "ground_state": {"method": "r²SCAN", "program": "our DFT code", "energy_above_hull_meV_per_atom": 27, "magnetic_order": "none"}, "run_times": {"this_property": ["Our DFT code, r²SCAN single point with Bader charges (12 atoms, 432 k-points): 29 s on 16 vCPUs (Intel Xeon)."]}}